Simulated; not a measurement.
{"formula": "C22H46N6S2", "space_group": "P-1", "property": "effective masses", "method": {"name": "r²SCAN+rVV10 without spin–orbit coupling or phonons, as the bare bands' conductivity masses, averaged over each edge's carriers at 300 K", "program": "The DFT code and BoltzTraP2 26.3.1"}, "notes": ["A carrier's mass is the harmonic mean over directions.", "The distance to the next band is the least at one k-point, among the states within 0.1 eV of the edge.", "A density-of-states mass gives the effective density of states at 300 K, and can lie under the conductivity mass where a band isn't parabolic.", "Values are capped at 50 mₑ. A heavier mass is only rough, and the interpolation's noise can make it far too light.", "Coordinates of k are in the reciprocal axes of the conventional cell.", "The remaining notes are on the crystal's structure and ground state.", "In a crystal of molecules, the gap in r²SCAN+rVV10 was typically 35 to 45% narrower than by G₀W₀ in our tests."], "values": {"electron_mass_mₑ": 10, "electron_masses_by_direction_mₑ": {"at 4° from the normal to the ab plane": 5.5, "at 19° from the normal to the ac plane": 18, "at 20° from a": 21}, "electron_density_of_states_mass_mₑ": 7.7, "effective_density_of_conduction_states_at_300_K_per_cm3": 5.3e+20, "conduction_bottom_at": "zone-boundary point k = (0.5, 0.5, 0)", "distance_to_the_next_conduction_band_eV": 0.02, "hole_mass_mₑ": "over 50", "hole_masses_by_direction_mₑ": {"at 12° from [011]": 34, "at 15° from [01−1]": 41, "at 14° from a": "over 50"}, "hole_density_of_states_mass_mₑ": 14, "effective_density_of_valence_states_at_300_K_per_cm3": 1.3e+21, "valence_top_at": "zone-boundary point k = (0, 0, 0.5)", "distance_to_the_next_valence_band_eV": 0.17}, "structure": {"cell": {"a": 7.346, "b": 9.462, "c": 9.157, "alpha": 84.48, "beta": 76.93, "gamma": 80.67}, "sites": [["C", "2i", 0.0054, 0.2966, 0.1208], ["C", "2i", 0.1185, 0.8022, 0.9177], ["C", "2i", 0.1731, 0.3633, 0.576], ["C", "2i", 0.1876, 0.3023, 0.0036], ["C", "2i", 0.1773, 0.2047, 0.6277], ["C", "2i", 0.2002, 0.1098, 0.4982], ["C", "2i", 0.3034, 0.7998, 0.8032], ["C", "2i", 0.3127, 0.398, 0.045], ["C", "2i", 0.3432, 0.5465, 0.4343], ["C", "2i", 0.4257, 0.0656, 0.2575], ["C", "2i", 0.4651, 0.4081, 0.6307], ["H", "2i", 0.0401, 0.2591, 0.2299], ["H", "2i", 0.073, 0.5947, 0.8659], ["H", "2i", 0.0425, 0.9117, 0.9216], ["H", "2i", 0.0439, 0.1896, 0.7049], ["H", "2i", 0.0765, 0.1347, 0.4468], ["H", "2i", 0.0917, 0.387, 0.4878], ["H", "2i", 0.0988, 0.4316, 0.6689], ["H", "2i", 0.1532, 0.3405, 0.8949], ["H", "2i", 0.1474, 0.7707, 0.0296], ["H", "2i", 0.2076, -0.0034, 0.5373], ["H", "2i", 0.2467, 0.5105, 0.046], ["H", "2i", 0.2645, 0.1934, -0.0103], ["H", "2i", 0.2577, 0.6274, 0.5113], ["H", "2i", 0.2696, 0.5438, 0.3434], ["H", "2i", 0.2743, 0.8276, 0.6907], ["H", "2i", 0.2887, 0.1692, 0.6902], ["H", "2i", 0.3383, 0.3659, 0.1574], ["H", "2i", 0.3818, 0.6905, 0.8007], ["H", "2i", 0.3874, 0.934, 0.9422], ["H", "2i", 0.3839, 0.484, 0.7145], ["H", "2i", 0.4273, 0.2198, 0.4006], ["H", "2i", 0.4497, 0.3918, 0.9668], ["H", "2i", 0.4853, 0.3021, 0.6883], ["N", "2i", 0.3608, 0.4044, 0.5128], ["N", "2i", 0.3701, 0.1316, 0.3868], ["N", "2i", 0.4155, 0.9009, 0.8355], ["S", "2i", 0.3043, 0.943, 0.2133]], "relaxed_in": "r²SCAN+rVV10", "starting_structure": "a measured one from the Crystallography Open Database"}, "ground_state": {"method": "r²SCAN+rVV10", "program": "dft", "energy_above_hull_meV_per_atom": 94, "magnetic_order": "none"}, "notes_on_the_results": {"notes": ["Holes, whose edge lies at the zone-boundary point k = (0, 0, 0.5): 33.5 mₑ at 12° from [011], 41.1 at 15° from [01−1] and 250 at 14° from a, with a harmonic mean of 52. Their density-of-states mass, with all bands and valleys, is 14.0 mₑ. At the edge's own wavevector, the next band lies 0.25 eV lower. Among the states within 0.1 eV of the edge, that vertical distance falls to about 0.17 eV.", "The remaining notes are on the crystal's structure and ground state.", "Its volume ends 6% smaller than in the measured structure from which it began. The calculation leaves out thermal and zero-point expansion."], "on_the_method": {"known_error": "We have no test on crystals of molecules or on bands as narrow as its electrons' and holes', whose masses depend strongly on the functional, and whose real carriers often hop as small polarons."}}, "run_times": {"this_property": ["r²SCAN+rVV10 single point with band energies, 6 runs (76 atoms, 3×3×3 k-mesh): from 18 s (bands at 27 k-points) to 1.9 min (bands at 320 k-points) on 16 vCPUs (Intel Xeon), summing to 5.5 min.", "BoltzTraP2, band interpolation and Boltzmann transport (76 atoms, 6 bands, 335 irreducible k-points): 4 s on 4 vCPUs (AMD EPYC).", "Together these used 89 vCPU-minutes."]}}